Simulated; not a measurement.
{"formula": "La5Si2", "space_group": "C2/c", "property": "a calculation that gave no result", "of": {"calculation": "the spins' linear response", "settings": {"transition": "Curie", "functional": "r2SCAN"}}, "method": {"name": "the spins' linear response, for the crystal as relaxed in r²SCAN", "program": "dft"}, "caution": "The crystal's structure or ground state is in some doubt; see the notes after the results.", "structure": {"cell": {"a": 16.497, "b": 6.665, "c": 8.256, "beta": 97.51}, "sites": [["La", "4e", 0, 0.1115, 0.25], ["La", "8f", 0.0911, 0.3771, 0.93], ["La", "8f", 0.2236, 0.0924, 0.318], ["Si", "8f", 0.1043, 0.1913, 0.5872]], "relaxed_in": "r²SCAN", "starting_structure": "a calculated one from the Alexandria database"}, "ground_state": {"method": "r²SCAN", "program": "dft", "energy_above_hull_meV_per_atom": 16, "magnetic_order": "ferromagnetic", "kind_of_order_is_decided_in_this_method": false}, "notes_on_the_results": {"notes": ["The calculation in r²SCAN gave no ordering temperature. The response couldn't be completed, as happens where a moment dies on the finer mesh or the state is unstable, so there are no values.", "The remaining notes are on the crystal's structure and ground state.", "The magnetic order is undecided, since a rougher run with opposed spins, which are slight within the atomic spheres, ended near or below parallel spins and wasn't followed up. DFT often gives a metal weak moments that the real one lacks, so this one's may not be real."]}, "run_times": {"this_calculation": ["r²SCAN single point (14 atoms, 48 k-points, spin-polarised, light settings): 18 s on 16 vCPUs (AMD EPYC).", "r²SCAN single point with exchange couplings, stopped by an error (14 atoms, 240 k-points, spin-polarised): 5.7 min on 16 vCPUs (AMD EPYC).", "Together these used 95 vCPU-minutes."]}}